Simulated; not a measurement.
{"formula": "CuMnIO6", "space_group": "P4_2nm", "property": "magnetic ground state among collinear orders", "method": {"name": "r²SCAN", "program": "dft", "known_error": "On insulators without a U in our tests, it told rightly whether a magnet has a net moment or is an antiferromagnet in 124 of 135, missed measured ordered moments by 0.4 μB on average, and gave an order to 9 of 22 that really have none. Its competing phases and elements may have used any of our builds. Put on one zero, their energies agreed within 0.13 meV per atom in nine of ten, but about one magnetic run in fifty ended in another state."}, "notes": ["The moments are spins alone, and a site's is that within a sphere whose radius is about 0.4 of its atom's shortest bond.", "A label such as O1 counts that element's sites, in the structure's order.", "The values with spin–orbit coupling rest on a further run, with no atom moved and the spins started along c. All the others leave it out."], "caution": "Some of these results are doubtful; see the notes after them.", "values": {"magnetic_order": "antiferromagnetic", "kind_of_order_is_decided_in_this_method": true, "net_moment_μB_per_formula_unit": 0.0, "site_moments_μB": {"Cu": [0.65, -0.65], "Mn": [3.19, -3.19], "O1": [0.05, -0.05], "O2": [0.05, -0.05], "O3": [0.06, -0.06]}, "with_spin_orbit": {"sizes_of_spin_moments_μB": {"Cu": 0.65, "Mn": 3.19}}, "without_it_on_the_same_k_points": {"sizes_of_spin_moments_μB": {"Cu": 0.65, "Mn": 3.19}}, "list_of_orders": [{"order": "the ground state's order (spins opposed in none of the Cu–Mn pairs at 2.94 Å and all at 3.62 Å)", "energy_meV_per_magnetic_atom": -119}, {"order": "Cu opposed to Mn (spins opposed in all of the Cu–Mn pairs at 2.94 Å and all at 3.62 Å)", "energy_meV_per_magnetic_atom": -102}, {"order": "spins opposed in none of the Cu–Mn pairs at 2.94 Å and half at 3.62 Å", "energy_meV_per_magnetic_atom": -55}, {"order": "spins opposed in all of the Cu–Mn pairs at 2.94 Å and half at 3.62 Å", "energy_meV_per_magnetic_atom": -53}, {"order": "parallel spins (0.5 μB on Cu)", "energy_meV_per_magnetic_atom": 0}]}, "structure": {"cell": {"a": 4.663, "c": 8.899}, "sites": [["Cu", "2a", 0, 0, 0], ["Mn", "2a", 0, 0, 0.3308], ["I", "2a", 0, 0, 0.6669], ["O", "4c", 0.185, 0.185, 0.5004], ["O", "4c", 0.1925, 0.1925, 0.8256], ["O", "4c", 0.2058, 0.2058, 0.1693]], "relaxed_in": "r²SCAN", "starting_structure": "a calculated one from the Alexandria database"}, "ground_state": {"method": "r²SCAN", "program": "dft", "energy_above_hull_meV_per_atom": 95}, "notes_on_the_results": {"notes": ["By their coarse meshes of k-points, the list's energies can be several meV off.", "Spins are parallel out to 2.94 Å, and opposed in all of the Cu–Mn pairs at 3.62 Å and in none of the Cu–Cu pairs at 4.66 Å. The spins form alternating (100) layers, 2.3 Å apart.", "This is the lowest state found from 29 collinear starts. The list's distances and energies, per Cu or Mn atom, are from rougher runs with fewer k-points, on one structure close to the final one. With the two compared states relaxed and with the full k-points, this state lies 77 meV per Cu or Mn atom below parallel spins. The list leaves out further states, from −22 up. In the list, the states at −102, −55, −53 and 0 are metals.", "Without a U, the gap in r²SCAN of a compound with moments on an open d shell can be several times too narrow."]}}